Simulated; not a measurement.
{"formula": "C", "space_group": "Fd-3m", "property": "the elastic constants, and the bulk, shear and Young's moduli, in HSE06", "method": {"name": "small strains in HSE06, starting from the crystal as relaxed in HSE06", "program": "dft", "run_in": "HSE06", "as_run": ["The DFT code strained the relaxed crystal in HSE06. Its stresses are corrected for a coarse k-mesh by runs of r²SCAN."], "in_general": "The crystal is relaxed in HSE06, with D3 dispersion if its ground state is in HSE06+D3 or has layers, chains or molecules, and strained slightly along each independent direction, in its magnetic order. Each cell's atoms are relaxed on a coarse k-mesh, and r²SCAN's change of stress on a fine one corrects for that, except in magnetic, correlated or nearly gapless insulators. The moduli are Hill's means at 0 K. The DFT code relaxes the crystal and each strained cell's atoms, and gives the stresses. Our own scripts combine them and fit the constants."}, "notes": ["The DFT code strained the relaxed crystal in HSE06. Its stresses are corrected for a coarse k-mesh by runs of r²SCAN."], "values": {"bulk_modulus_in_HSE06_in_GPa": 470, "shear_modulus_in_HSE06_in_GPa": 563, "Young's_modulus_in_HSE06_in_GPa": 1207}, "structure": {"origin_choice": 2, "cell": {"a": 3.546}, "sites": [["C", "8a", 0.125, 0.125, 0.125]], "relaxed_in": "HSE06", "starting_structure": "a measured one from the Crystallography Open Database"}, "notes_on_the_results": {"notes": ["Elastic constants in GPa (atoms relaxed under strains of about 1%): C₁₁ = 1137, C₁₂ = 137, C₄₄ = 609.", "A polycrystal, by Hill's mean: bulk modulus 470 GPa, shear modulus 563 GPa, Young's modulus 1207 GPa, Poisson's ratio 0.07.", "Held at the hybrid's lattice and not its own, and with its atoms relaxed, r²SCAN gives a bulk modulus of 472 GPa and a shear modulus of 561 GPa."]}, "run_times": {"this_calculation": ["r²SCAN relaxation in a fixed cell for the elastic constants, 3 runs (2 atoms, 12×12×12 k-mesh): from 1 s (1 step) to 8 s (3 steps) on 4 vCPUs (Intel Xeon), summing to 12 s.", "HSE06 relaxation in a fixed cell for the elastic constants, 2 runs (2 atoms, 6×6×6 k-mesh, 3 steps): 2 to 3 s each on 16 vCPUs (Intel Xeon).", "r²SCAN single point for the elastic constants, 4 runs (2 atoms): from 1 s (6×6×6 k-mesh) to 1 s (12×12×12 k-mesh) on 4 vCPUs (Intel Xeon), summing to 4 s.", "Together these used 2.4 vCPU-minutes."]}}